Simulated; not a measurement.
{"formula": "C12H11ClN4O2Pd", "space_group": "C2/m", "property": "relaxed structure and formation energy", "method": {"name": "r²SCAN+rVV10", "program": "dft", "known_error": "On molecular and organic crystals with hydrogen in our tests, none with a Hubbard U, it put 14 formation energies 0.1 eV per atom below their measured enthalpies, and made volumes 5% too small, on average. Its competing phases and elements may have used any of our builds. Put on one zero, their energies agreed within 0.13 meV per atom in nine of ten, but about one magnetic run in fifty ended in another state."}, "notes": ["The hull is built from a list of measured and predicted phases of these elements, in the same method. Most of those were relaxed by a learned potential and then loosely by DFT, which in a few left the potential's cell as it was.", "In our tests the cohesive energies of 22 transition metals missed by 0.4 eV per atom on average, and a compound carries its elements' errors in proportion.", "The formation energy leaves out zero-point energy, which matters with so much hydrogen.", "The cohesive energy is relative to free atoms, and not to free molecules.", "An organic compound can lie far above the hull and still keep, since its bonds change only over high barriers.", "The groups are judged by their atoms' distances, and leave out bonds to metals.", "A label such as C1 counts that element's sites, in the structure's order.", "Our list of phases has no other structure of this formula, so none was compared."], "caution": "Some of these results are doubtful; see the notes after them.", "values": {"formation_energy_eV_per_atom": -0.081, "energy_above_hull_meV_per_atom": 333, "cohesive_energy_eV_per_atom": 4.88, "band_gap_eV": 1.4, "gap_is_direct": false, "least_direct_gap_eV": 1.41, "density_g_per_cm3": 2.06, "volume_Å3_per_atom": 10.01, "magnetic_order": "none", "covalent_groups_of_non_metals_per_formula_unit": {"C6H6N2O": 1, "C6H5N2O": 1}, "dimensions_of_bonding": 0, "is_polar": false, "nearest_neighbours_Å": {"C–H": 1.08, "O–H": 1.2, "C–N": 1.3, "Pd–N": 1.99, "H–Cl": 2.75}, "neighbours": {"Pd": "4 N (2 at 1.99 and 2 at 2.07 Å) and 1 Cl at 3.06 Å [PdN₄ square, angles 79 to 107°]", "C1, C4 and C5": "1 H at 1.08 Å and 2 C at 1.38 to 1.39 Å (C–C–C 119°)", "C2": "1 N at 1.36 Å and 2 C at 1.39 and 1.44 Å", "C3 and C6": "1 H at 1.08 to 1.09 Å, 1 N at 1.30 to 1.33 Å and 1 C at 1.38 to 1.44 Å (N–C–C 115 to 123°)", "O": "1 H at 1.20 Å and 1 N at 1.31 Å", "N1": "2 C at 1.33 and 1.36 Å (118° apart) and 1 Pd at 2.07 Å", "N2": "1 C at 1.30 Å, 1 O at 1.31 Å (C–N–O 121°) and 1 Pd at 1.99 Å", "H1": "2 O at 1.20 Å (174° apart)", "H2, H3, H4, H5 and H6": "1 C at 1.08 to 1.09 Å", "Cl": "4 H (2 at 2.75 and 2 at 2.76 Å) (bonded to other atoms) and 1 Pd at 3.06 Å"}, "shortest_distances_of_other_pairs_Å": {"Pd–C": 2.84, "Pd–O": 2.9, "Pd–Pd": 3.38}, "lowest_mixture_of_other_formulas": [{"formula": "NH4CH2O2N", "space_group": "Ibam", "share_of_atoms": 0.355, "formation_energy_eV_per_atom": -0.731, "structure_is_from": "the Materials Project"}, {"formula": "C", "share_of_atoms": 0.339}, {"formula": "NH4Cl", "space_group": "P-43m", "share_of_atoms": 0.194, "formation_energy_eV_per_atom": -0.706, "structure_is_from": "the Materials Project"}, {"formula": "C3H6N6", "space_group": "P2_1/c", "share_of_atoms": 0.081, "formation_energy_eV_per_atom": -0.23}, {"formula": "Pd", "share_of_atoms": 0.032}], "energy_above_that_mixture_meV_per_atom": 333}, "structure": {"cell": {"a": 13.979, "b": 12.274, "c": 7.871, "beta": 113.17}, "sites": [["Pd", "4i", 0.0904, 0, 0.4078], ["C", "8j", 0.013, 0.332, 0.2874], ["C", "8j", 0.0551, 0.2304, 0.3541], ["C", "8j", 0.0746, 0.1432, 0.8892], ["C", "8j", 0.0766, 0.3376, 0.8729], ["C", "8j", 0.1203, 0.2416, 0.9631], ["C", "8j", 0.1462, 0.2183, 0.5218], ["O", "8j", 0.2435, 0.4023, 0.2793], ["N", "8j", 0.0106, 0.1362, 0.2666], ["N", "8j", 0.1747, 0.1187, 0.5708], ["H", "4i", 0.2613, 0, 0.7274], ["H", "8j", 0.0513, 0.4036, 0.3649], ["H", "8j", 0.1098, 0.069, 0.9601], ["H", "8j", 0.1133, 0.4149, 0.9255], ["H", "8j", 0.1892, 0.2416, 0.0896], ["H", "8j", 0.1875, 0.2882, 0.6028], ["Cl", "4i", 0.2704, 0, 0.2783]], "relaxed_in": "r²SCAN+rVV10", "before_relaxation": {"source": "a measured one from the Crystallography Open Database", "space_group": "C2/m", "cell": {"a": 14.086, "b": 12.144, "c": 8.272, "beta": 114.45}, "sites": [["Pd", "4i", 0.0932, 0, 0.4145], ["C", "8j", 0.0139, 0.3332, 0.2904], ["C", "8j", 0.0562, 0.2316, 0.3576], ["C", "8j", 0.07, 0.1436, 0.8799], ["C", "8j", 0.0738, 0.3388, 0.8672], ["C", "8j", 0.1134, 0.2442, 0.9498], ["C", "8j", 0.147, 0.2194, 0.5255], ["O", "8j", 0.2429, 0.4005, 0.2749], ["N", "8j", 0.0142, 0.1367, 0.2741], ["N", "8j", 0.1746, 0.1207, 0.5732], ["H", "4i", 0.261, 0, 0.725], ["H", "8j", 0.0452, 0.3987, 0.3524], ["H", "8j", 0.1006, 0.0781, 0.9424], ["H", "8j", 0.1051, 0.4074, 0.9152], ["H", "8j", 0.173, 0.2461, 0.0599], ["H", "8j", 0.1831, 0.2809, 0.5946], ["Cl", "4i", 0.2619, 0, 0.2704]]}}, "measured": ["Measured at 200 K: a = 14.086 Å, b = 12.144 Å, c = 8.272 Å and β = 114.45° (Ha, Acta Crystallographica E, 2012; COD 2233647). The relaxed volume is 3.6% smaller. In the measured cell, the relaxed fractional coordinates put every atom but H within 0.12 Å of its measured place, and every H within 0.27 Å. A measured place of H is often rough, above all where it was found with X-rays, which hardly see H and put it too near the atom that it is bonded to."], "notes_on_the_results": {"notes": ["DFT reaches this structure both by itself and after a learned potential has taken the relaxation's first steps. No distortion of lower symmetry was looked for, except any that an order of spins or orbitals brings, so the crystal may be unstable against one.", "The strongest bonds, judged by their lengths, form separate PdC₁₂O₂N₄H₁₁Cl groups, and the shortest contact between those is H–H at 2.09 Å. Between atoms other than H it is C–O at 3.11 Å.", "The formation energy is relative to fcc Pd (ferromagnetic in r²SCAN+rVV10, unlike the real metal; the moments lower that metal by about 10 meV per Pd atom), graphite, O₂ molecules, N₂ molecules, H₂ molecules and Cl₂ molecules.", "No moments survive from a start with parallel spins.", "The band gap is indirect, from the zone-boundary point k = (1, 0, −0.5) to a point near k = (0.59, 0, −0.09). The least direct gap lies at the zone-boundary point k = (1, 0, 0). Here k is in the reciprocal axes of the conventional cell.", "In our tests on crystals of molecules, so narrow a gap in r²SCAN+rVV10 was typically 25 to 40% narrower than HSE06's."]}, "run_times": {"relaxation_and_ground_state": ["The learned potential PET-MAD, first guess at the structure, which DFT may not use (62 atoms): 43 s on 4 vCPUs (AMD EPYC).", "r²SCAN+rVV10 single point, 2 runs (62 atoms, 18 k-points, spin-polarised): 9 to 18 s each on 16 vCPUs (AMD EPYC).", "r²SCAN+rVV10 relaxation, 4 runs (62 atoms): from 19 s (36 k-points, 2 steps) to 49 s (36 k-points, 14 steps) on 16 vCPUs, summing to 2.2 min.", "r²SCAN+rVV10 single point with band energies, 2 runs (62 atoms, 18 k-points): 17 s (bands at 31 k-points) and 23 s (bands at 52 k-points) on 16 vCPUs (AMD EPYC).", "Together these used 55 vCPU-minutes."]}}